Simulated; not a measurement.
{"formula": "Nd2CuO4", "space_group": "I4/mmm", "property": "the gap and the moments in a hybrid functional", "method": {"name": "a hybrid functional, starting from the crystal as relaxed in r²SCAN+U (U = 3 eV on Cu)", "program": "dft", "settings": {"hybrid": "B3LYP"}, "run_in": "B3LYP", "as_run": ["The DFT code calculated the crystal as relaxed in r²SCAN+U, with no atom moved and in its magnetic order, in B3LYP, which has 20% exact exchange at every range, with parameters fitted to molecules."], "in_general": "Bands and any moments are made self-consistent in the hybrid from the ground state's magnetic order, with atoms held and without spin–orbit coupling. The less a crystal screens, the more exact exchange it needs. In our tests against 125 nonmagnetic solids' measured gaps, HSE06 was mostly nearer where PBE0 gave under 5 eV, which averaged 0.5 too wide. PBE0 was nearer above. Beyond 6.5 eV both fell short. The DFT code gives the levels and the moments, and our own scripts find the band edges among them.", "caveats": ["The 4f electrons of Nd are held in the core, so these bands lack their levels, some of which may really lie inside a gap.", "Our PAW files hold the 4f electrons of Nd in the core, as those of a trivalent ion, so its 4f moments and levels are left out unless a method treats that shell by name."]}, "notes": ["The DFT code calculated the crystal as relaxed in r²SCAN+U, with no atom moved and in its magnetic order, in B3LYP, which has 20% exact exchange at every range, with parameters fitted to molecules.", "The 4f electrons of Nd are held in the core, so these bands lack their levels, some of which may really lie inside a gap."], "values": {"band_gap_by_B3LYP_in_eV": 2.22}, "structure": {"cell": {"a": 3.957, "c": 12.247}, "sites": [["Nd", "4e", 0, 0, 0.351], ["Cu", "2a", 0, 0, 0], ["O", "4c", 0, 0.5, 0], ["O", "4d", 0, 0.5, 0.25]], "relaxed_in": "r²SCAN+U (U = 3 eV on Cu)", "starting_structure": "a measured one from the Crystallography Open Database"}, "notes_on_the_results": {"notes": ["Band gap (B3LYP): 2.22 eV, indirect. The least direct gap is 2.72 eV. That is in the zone of the magnetic cell, which is twice as large as the crystal's primitive cell and folds its bands. r²SCAN+U's own gap is 0.85 eV, and its least direct gap is 1.20 eV.", "Moments in B3LYP: Cu 0.60 (0.56 before) μB, with a net moment of 0.00 μB per formula unit."]}, "run_times": {"this_calculation": ["B3LYP single point (14 atoms, 36 k-points, spin-polarised): 68 s on 16 vCPUs (AMD EPYC).", "B3LYP single point with band energies (14 atoms, 36 k-points, bands at 6 k-points, spin-polarised): 2.9 min on 16 vCPUs (Intel Xeon).", "Together these used 65 vCPU-minutes."]}}